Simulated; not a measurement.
{"formula": "RbAuUSeS2", "space_group": "Cmcm", "property": "effective masses", "method": {"name": "r²SCAN+rVV10 without spin–orbit coupling or phonons, as the bare bands' conductivity masses, averaged over each edge's carriers at 300 K", "program": "The DFT code and BoltzTraP2 26.3.1"}, "notes": ["A carrier's mass is the harmonic mean over directions.", "The distance to the next band is the least at one k-point, among the states within 0.1 eV of the edge.", "The moments are held in their order, which a real crystal may have lost at 300 K. Another order, even of nearly the same energy, can halve or double a heavy mass.", "Values are capped at 50 mₑ. A heavier mass is only rough, and the interpolation's noise can make it far too light.", "In reality an actinide's 5f bands are much changed by spin–orbit coupling and by correlation, which are left out, so the figures for any edge that is made of them are only a rough guide.", "Coordinates of k are in the reciprocal axes of the conventional cell.", "The remaining notes are on the crystal's structure and ground state.", "A partly filled 5f shell has several states in r²SCAN, and a calculation can end in one that is up to 0.1 eV per atom above the lowest, with another gap and another ranking of the magnetic orders.", "The ground state's moments on uranium are the spins alone, without the orbital moments that spin–orbit coupling brings. The real moments on uranium, and their order, may be quite different, or they may vanish.", "r²SCAN puts the filled 5f levels of uranium too high and the empty ones too low, so the real gap may be much wider than r²SCAN's.", "The ground state leaves out spin–orbit coupling, which may narrow its gap.", "r²SCAN+rVV10 can choose the wrong magnetic order, or give one to a crystal that really has none."], "caution": "Some of these results are doubtful; see the notes after them.", "structure": {"cell": {"a": 4.123, "b": 14.725, "c": 10.619}, "sites": [["Rb", "4c", 0, 0.2495, 0.25], ["Au", "4c", 0, 0.5526, 0.25], ["U", "4a", 0, 0, 0], ["Se", "4c", 0, 0.931, 0.25], ["S", "8f", 0, 0.3802, 0.5426]], "relaxed_in": "r²SCAN+rVV10", "starting_structure": "a calculated one from the Open Quantum Materials Database"}, "values": {"electron_mass_mₑ": 3.5, "electron_masses_by_direction_mₑ": {"along a": 2.0, "along c": 2.8, "along b": "over 50"}, "electron_density_of_states_mass_mₑ": 5.1, "effective_density_of_conduction_states_at_300_K_per_cm3": 2.9e+20, "conduction_bottom_at": "zone-boundary point k = (0.5, 0.5, 0.5)", "distance_to_the_next_conduction_band_of_its_spin_eV": 0.14, "hole_mass_mₑ": 3.5, "hole_masses_by_direction_mₑ": {"along a": 1.3, "along c": 24, "along b": "over 50"}, "hole_density_of_states_mass_mₑ": 4.9, "effective_density_of_valence_states_at_300_K_per_cm3": 2.7e+20, "valence_top_at": "Γ", "distance_to_the_next_valence_band_of_its_spin_eV": 0.26}, "ground_state": {"method": "r²SCAN+rVV10", "program": "dft", "energy_above_hull_meV_per_atom": 12, "magnetic_order": "antiferromagnetic"}, "notes_on_the_results": {"notes": ["Electrons, whose edge lies at the zone-boundary point k = (0.5, 0.5, 0.5): 2.03 mₑ along a, 2.80 along c and 76 along b, with a harmonic mean of 3.48. Their density-of-states mass, with all bands and valleys, is 5.11 mₑ. At the edge's own wavevector, the next band of its spin lies 0.29 eV higher. Among the states within 0.1 eV of the edge, that vertical distance falls to about 0.14 eV.", "Holes, whose edge lies at Γ: 1.26 mₑ along a, 23.8 along c and 70 along b, with a harmonic mean of 3.53. Their density-of-states mass, with all bands and valleys, is 4.91 mₑ. At the edge's own wavevector, the next band of its spin lies 0.38 eV lower. Among the states within 0.1 eV of the edge, that vertical distance falls to about 0.26 eV.", "HSE06 puts the valence top at zone-boundary point k = (0, 1, 0), so the holes' masses may differ from these.", "The gap of these bands, 0.58 eV, is well under HSE06's, 2.08, so their edges may be other states than the real ones, or have other shapes.", "The remaining notes are on the crystal's structure and ground state.", "Against the structure on which the magnetic orders were first compared, the lowest one's relaxation strains the crystal by up to 1.7% and shifts atoms by up to 0.04 Å."], "on_the_method": {"known_error": "We have no test on magnets or on bands as narrow as its electrons' and holes', whose masses depend strongly on the functional, and whose real carriers often hop as small polarons."}}, "run_times": {"this_property": ["r²SCAN+rVV10 single point with band energies, 5 runs (12 atoms, 120 k-points, spin-polarised): from 83 s (bands at 50 k-points) to 2.4 min (bands at 320 k-points) on 16 vCPUs (Intel Xeon), summing to 10 min.", "BoltzTraP2, band interpolation and Boltzmann transport (12 atoms, 10 bands, 436 irreducible k-points): 5 s on 4 vCPUs (Intel Xeon).", "Together these used 2.8 vCPU-hours."]}}